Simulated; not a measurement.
{"formula": "MgGa4O7", "space_group": "C2/c", "property": "point defect", "of": {"defect": "interstitial Ga"}, "method": {"name": "DD-RSH-CAM supercell at one k-point, with the atoms held where r²SCAN left them after a search in PBEsol, and corrected for its size", "program": "VASP 6.6.1, with our DFT code for the band gap and the permittivities, and pydefect 0.10.1 for the correction"}, "notes": ["Charges from +3 to +1 were calculated, in a supercell of 96 atoms whose images lie 10.4 Å apart. There, at one mean-value k-point, away from Γ, VASP relaxed 14 defect structures with PBEsol, and then, with r²SCAN, the best at each charge that the defect held. A relaxation stops, often at its first step in the second functional, once it is predicted to gain under 4 meV more in the first or 8 meV in the second, and that gain is counted. One that runs out of steps may have up to 50 meV left. The size correction (after Kumagai and Oba) uses a static permittivity of 6 to 26 by axis.", "Only its likeliest places were calculated, so a lower one may have been missed. Only the nearest neighbours are listed, so longer bonds may be left out.", "In our tests on nine oxides of Zn, Cd or main-group metals, DD-RSH-CAM's gap was always wider than the measured one, by 0.7 eV on average. So this gap may be too wide, and levels may lie nearer one edge or both than is given.", "The remaining notes are on the crystal's structure and ground state.", "The gap in r²SCAN is typically 20 to 30% too narrow, by our tests."], "caution": "Some of these results are doubtful; see the notes after them.", "structure": {"cell": {"a": 12.581, "b": 8.856, "c": 5.471, "beta": 104.97}, "sites": [["Mg", "4e", 0, 0.2194, 0.25], ["Ga", "8f", 0.1212, 0.4359, 0.7133], ["Ga", "8f", 0.1465, 0.0836, 0.8319], ["O", "4e", 0, 0.4541, 0.25], ["O", "8f", 0.1014, 0.2414, 0.6141], ["O", "8f", 0.1053, 0.0849, 0.1302], ["O", "8f", 0.1994, 0.4364, 0.0553]], "relaxed_in": "r²SCAN", "starting_structure": "a guess, made by putting other elements into another crystal's structure, and relaxing or resizing it with learned potentials"}, "values": {"host_band_gap_eV": 6.49, "stable_charges": null, "transition_levels": [{"charges": "+3/+1", "above_valence_band_eV": 4.93, "below_conduction_band_eV": 1.56}, {"charges": "+1/0", "above_valence_band_eV": null, "below_conduction_band_eV": null}]}, "ground_state": {"method": "r²SCAN", "program": "our DFT code", "energy_above_hull_meV_per_atom": 41, "magnetic_order": "none"}, "notes_on_the_results": {"notes": ["VASP then ran DD-RSH-CAM on five of the defect's structures and on the perfect cell, with the atoms held. Those are the states that were stable in r²SCAN or might become so, and the hybrid hasn't tested any other charge. The valence-band top is the perfect cell's highest level, moved by r²SCAN's step from its k-point to the true top, and the gap of 6.5 eV is DD-RSH-CAM's by our DFT code. DD-RSH-CAM's share of exact exchange falls from 100% at short range to 31% at long range, which is the inverse of the crystal's electronic permittivity, and is half way between at 0.3 Å.", "The study in r²SCAN has these doubts. No charge more negative than +1 was calculated. The defect may rearrange again to take more carriers, so which of those are stable isn't known. The hybrid ran only on its structures, so a level beside a charge of 0 isn't settled here either.", "As the Fermi level rises through the gap, the defect's charge seems to go from +3 to +1, then 0. (+3/+1) lies 4.93 eV above the valence-band top and 1.56 eV below the conduction-band bottom. It takes more than one electron at once (negative U), and there the charge +2 lies 0.52 eV higher. (+1/0) is shallow: no supercell had that charge, and a hydrogen-like model with a calculated band mass of 0.33 free-electron masses binds it by roughly 0.037 eV. No negative state was found to be stable in the gap.", "At a charge of +3, it has 5 O at 1.87 to 2.19 Å, and one Mg atom has moved 2.8 Å away from it. At a charge of +1, it has 2 O at 2.10 to 2.19 Å.", "No run was made at a charge of 0, so a deeper state there isn't ruled out. No run was made at a negative charge, since the search stops where PBEsol shows no level of the defect's own for more electrons, so such a state isn't ruled out. At charges of +3 and +1, four of the structures began with this Ga exchanged with a nearby Mg. Low-lying results were relaxed at neighbouring charges too. The promising ones were relaxed with r²SCAN too, and were to count only where they lay over 0.05 eV below the best other structure. In VASP's runs with r²SCAN, those led to a lower structure than the rest of the search did, by 0.47 eV at +3. At +3 the hybrid was run both on the best of those structures and on the best other one, and took the lower by its own energies. At +3 this Ga has taken the place of one Mg, and lies 0.16 Å from that site. So the defect is there really Ga on Mg's site, with an interstitial Mg 2.94 Å away. At +3 that Mg has 5 O at 1.99 to 2.35 Å. No barrier between the forms was calculated, so a higher one may persist, with other levels. Not every stable charge has that form, and a level between two forms holds only in equilibrium, since the atoms have to change places. The distortions that might trap a carrier at +3 were sought only on the Ga and the atoms nearest it, which needn't include the displaced Mg. Once this Ga has the site of one Mg, and that atom lies about 3.4 Å away or more, the two are taken as separate defects, and aren't counted here. In PBEsol such a pair lies below the structure that is counted, by about 0.2 eV at +3, with the Mg 3.6 Å away. So there, and perhaps at other charges, the defect is only metastable. Once it has parted, its energies, levels and stable charges would be those two defects', and not these."], "on_the_method": {"known_error": "This sort of defect wasn't checked systematically, but donors' levels deeper than 0.1 eV were 0.4 eV from measured ones on average, and anion vacancies' 0.2 eV."}}, "run_times": {"this_property": ["Our DFT code, r²SCAN DFPT permittivity and Born charges with their ground state (24 atoms, 36 k-points, further k-points of its own for the field's response): 33 s on 16 vCPUs (AMD EPYC).", "Our DFT code, RPA@r²SCAN dielectric matrix at one q-point with its ground state (24 atoms, 2 k-points, 1,228 empty bands, 150 eV screening cutoff): 51 s on 16 vCPUs (Intel Xeon).", "Our DFT code, DD-RSH-CAM single point (24 atoms, 30 k-points): 2.0 min on 16 vCPUs (Intel Xeon).", "Our DFT code, DD-RSH-CAM's screened stand-in single point with band energies (24 atoms, 30 k-points, bands at 2 k-points): 2.7 min on 16 vCPUs (Intel Xeon).", "Our DFT code, r²SCAN single point (24 atoms, 36 k-points): 10 s on 4 vCPUs (Intel Xeon).", "Our DFT code, HSE06 single point with band energies (24 atoms, 30 k-points, bands at 2 k-points): 93 s on 16 vCPUs (Intel Xeon).", "Our DFT code, r²SCAN single point with band energies (24 atoms, 64 k-points, bands at 4 k-points): 21 s on 4 vCPUs (Intel Xeon).", "Our DFT code, r²SCAN DFPT Γ-point phonons, permittivity and Born charges with their ground state (24 atoms, 36 k-points, further k-points of its own for the field's response): 65 s on 16 vCPUs (AMD EPYC).", "pydefect, finite-size charge corrections, 27 runs: 2 to 7 s each on 4 vCPUs, summing to 92 s.", "Its runs, timed or not, include those on the perfect crystal, and the semilocal search for the defect's structures."]}}